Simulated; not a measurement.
{"formula": "MnPt2Zn8", "space_group": "Immm", "property": "altermagnetism and spin splitting", "method": {"name": "r²SCAN", "program": "dft", "known_error": "Its classing of a given order agreed with a second analysis for all 137 antiferromagnets in our tests, so it is as sure as the calculated order and structure."}, "notes": ["The values leave out spin–orbit coupling.", "The remaining notes are on the crystal's structure and ground state.", "r²SCAN can give a metal moments that are too large, or that the real one lacks, and can choose the wrong order."], "structure": {"cell": {"a": 4.289, "b": 7.106, "c": 10.477}, "sites": [["Mn", "2a", 0, 0, 0], ["Pt", "4i", 0, 0, 0.278], ["Zn", "4h", 0, 0.1837, 0.5], ["Zn", "4j", 0.5, 0, 0.1386], ["Zn", "8l", 0, 0.3081, 0.1425]], "relaxed_in": "r²SCAN", "starting_structure": "a calculated one from the Alexandria database"}, "values": {"is_altermagnet": false, "largest_spin_moment_within_a_sphere_μB": 3.64}, "ground_state": {"method": "r²SCAN", "program": "dft", "energy_above_hull_meV_per_atom": 42, "magnetic_order": "antiferromagnetic"}, "notes_on_the_results": {"notes": ["In the calculated order, spins are parallel out to 4.29 Å, and opposed in all of the Mn–Mn pairs at 6.68 Å and in none at 7.11 Å. The real crystal's pattern can be another.", "It isn't an altermagnet, since a translation takes one spin's atoms to the other's, which makes the two spins' bands the same at every k-point. None of the orders that were searched is one."]}}